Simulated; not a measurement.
{"formula": "Cs2MgTiS4", "space_group": "Fddd", "property": "orbital make-up of the electronic states", "method": {"name": "r²SCAN+rVV10, with Löwdin's projections of the states", "program": "our DFT code", "known_error": "In our tests on 61 crystals, our DFT code and VASP agreed within 0.05 eV on a centre and 1 point on a share nine times in ten, but another choice of orbitals often changes a share by 10 to 60% of itself, and typically moves a centre by 0.1 eV, or by 0.3 for an early metal's d and 0.7 for a metal's p."}, "notes": ["Our DFT code projects the states on free atoms' orbitals, made orthogonal by Löwdin's method, and our own script averages over energy, so counts and shares are approximate.", "A shell's centre is the mean energy of the middle 80% of its filled states, over all its element's atoms, and its marks are the means around their 10% and 90% points. Its count includes its share of the bonds, so a formally empty shell has one too.", "Energies are from the valence-band top, and states are counted down to −17 eV. A shell may have gaps between its marks, so its centre is a mean and needn't be a level. Weight in a distant band can pull a mark far out, and the centre too.", "The shares of the highest filled and the lowest empty state are means over any states that are degenerate with them. Those within 0.3 eV can differ, since a flatter band nearby can outweigh that state.", "The rest of the states lies in shells that aren't named, such as most elements' outer s, or in no orbital, as between the atoms. Most metals' empty p shells aren't projected on, so their neighbours' counts and shares take in part of that weight.", "The empty d shell of Cs isn't projected on, so the other atoms' shares take in part of that weight.", "These states are calculated without spin–orbit coupling, which would split Cs 5p.", "The remaining notes are on the crystal's structure and ground state.", "The gap in r²SCAN+rVV10 is typically 20 to 30% too narrow, by our tests."], "values": {"filled_shells": {"Cs 5p": {"electrons_per_atom": 6.0, "centre_eV": -7.53, "lower_mark_eV": -7.7, "upper_mark_eV": -7.4}, "Ti 3d": {"electrons_per_atom": 2.7, "centre_eV": null, "lower_mark_eV": null, "upper_mark_eV": -1.3}, "S 3p": {"electrons_per_atom": 5.0, "centre_eV": -1.45, "lower_mark_eV": -2.6, "upper_mark_eV": -0.4}}, "shares_within_0.3_eV_of_the_valence_band_top_percent": {"S 3p": 97, "Ti 3d": 1, "the rest": 2}, "shares_within_0.3_eV_of_the_conduction_band_bottom_percent": {"Ti 3d": 76, "S 3p": 12, "the rest": 12}, "shares_of_the_highest_filled_state_percent": {"S 3p": 98, "the rest": 2}, "shares_of_the_lowest_empty_state_percent": {"Ti 3d": 77, "S 3p": 9, "the rest": 14}}, "structure": {"origin_choice": 2, "cell": {"a": 5.964, "b": 13.817, "c": 24.51}, "sites": [["Cs", "16g", 0.125, 0.125, 0.3008], ["Mg", "8a", 0.125, 0.125, 0.125], ["Ti", "8b", 0.125, 0.125, 0.625], ["S", "32h", 0.1051, 0.2808, 0.8239]], "relaxed_in": "r²SCAN+rVV10", "starting_structure": "a calculated one from the Alexandria database"}, "ground_state": {"method": "r²SCAN+rVV10", "program": "our DFT code", "energy_above_hull_meV_per_atom": 53, "magnetic_order": "none"}, "notes_on_the_results": {"notes": ["Part of Ti 3d lies far down, among the s bands, which pull its lower mark down to −6.2 eV, and can pull its centre too, which comes out at −1.78 eV, so neither is given as a value.", "The highest energy at which Cs 5p holds most of the states is −7.37 eV, and the next band begins 4.05 eV above that."]}, "run_times": {"this_property": ["Our DFT code, r²SCAN+rVV10 single point with density of states (16 atoms, 5×5×5 k-mesh, 11×11×11 k-mesh for the density of states): 2.2 min on 16 vCPUs (Intel Xeon)."]}}